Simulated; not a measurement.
{"formula": "Cs2CaMnCl6", "space_group": "Fm-3m", "property": "effective masses", "method": {"name": "r²SCAN+U+rVV10 without spin–orbit coupling or phonons, as the bare bands' conductivity masses, averaged over each edge's carriers at 300 K", "program": "The DFT code and BoltzTraP2 26.3.1"}, "notes": ["The distance to the next band is the least at one k-point, among the states within 0.1 eV of the edge.", "The masses are averaged over magnetic domains.", "Spin–orbit coupling splits a degenerate valence top, and in our tests on nine cubic crystals made the holes' density-of-states mass 1.8 times lighter.", "The moments are held in their order, which a real crystal may have lost at 300 K. Another order, even of nearly the same energy, can halve or double a heavy mass.", "These masses can depend strongly on the U, and with the same U two codes differed by a quarter in one of our tests. Real carriers in such a crystal may hop as small polarons, which are left out.", "The remaining notes are on the crystal's structure and ground state.", "In our tests on five chlorides and bromides, the gap in r²SCAN with a U was up to 1.5 eV too narrow.", "r²SCAN+U+rVV10 can choose the wrong magnetic order, or give one to a crystal that really has none."], "caution": "Some of these results are doubtful; see the notes after them.", "structure": {"cell": {"a": 10.443}, "sites": [["Cs", "8c", 0.25, 0.25, 0.25], ["Ca", "4a", 0, 0, 0], ["Mn", "4b", 0.5, 0.5, 0.5], ["Cl", "24e", 0.2577, 0, 0]], "relaxed_in": "r²SCAN+U+rVV10 (U = 1.7 eV on Mn)", "starting_structure": "a calculated one from the Alexandria database"}, "values": {"electron_mass_mₑ": 4.1, "electron_density_of_states_mass_mₑ": 6.8, "effective_density_of_conduction_states_at_300_K_per_cm3": 4.4e+20, "distance_to_the_next_conduction_band_of_its_spin_eV": 0.0, "hole_mass_mₑ": 12, "hole_density_of_states_mass_mₑ": 17, "effective_density_of_valence_states_at_300_K_per_cm3": 1.7e+21, "distance_to_the_next_valence_band_of_its_spin_eV": 0.0}, "ground_state": {"method": "r²SCAN+U+rVV10", "program": "dft", "energy_above_hull_meV_per_atom": 0, "magnetic_order": "antiferromagnetic"}, "notes_on_the_results": {"notes": ["Two bands of one spin meet at the valence top, to within 5 meV.", "The magnetic cell is twice as large as the crystal's primitive cell. That folds the bands, so the next band can be the same one, brought from another wavevector.", "The remaining notes are on the crystal's structure and ground state.", "The spins lie 7.4 Å or more apart and hardly couple, so they would be paramagnetic at all but the lowest temperatures."], "on_the_method": {"known_error": "We have no test on magnets or on bands as narrow as its electrons' and holes', whose masses depend strongly on the functional and the U, and whose real carriers often hop as small polarons."}}, "run_times": {"this_property": ["r²SCAN+U+rVV10 single point with band energies, 6 runs (20 atoms, 64 k-points, spin-polarised): from 13 s (bands at 16 k-points) to 3.7 min (bands at 320 k-points) on 16 vCPUs, summing to 10 min.", "BoltzTraP2, band interpolation and Boltzmann transport (20 atoms, 10 bands, 301 irreducible k-points): 6 s on 4 vCPUs (AMD EPYC).", "Together these used 2.7 vCPU-hours."]}}